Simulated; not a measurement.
{"title": "On bare rutile SnO₂(110), one Sn atom takes 4 CH₃COO", "sort": "removal by an acid", "process": "A model of a step in thermal atomic layer etching. Materials and reagents are varied systematically, so this pair needn't be a known or workable etch.", "surface": "bare rutile SnO₂(110). The reacting atom is one of the top Sn atoms, chosen for its low coordination. It starts with 5 O as neighbours.", "notation": "Each energy is that of its equation's right side less the left, so it's negative where energy is released. What isn't in square brackets is a gas.", "series": [{"series": "On oxides, a metal atom takes 4 CH₃COO", "what_changes": "the surface", "here": "bare rutile SnO₂(110)"}, {"series": "On the (110) face of a rutile dioxide, a metal atom takes 4 CH₃COO", "what_changes": "the compound", "here": "SnO₂"}, {"series": "On bare rutile SnO₂(110), one Sn atom takes 4 of an anionic ligand", "what_changes": "the ligand", "here": "CH₃COO"}, {"series": "On bare rutile SnO₂(110), one Sn atom takes one CH₃COO after another", "what_changes": "their number", "here": 4}, {"series": "On oxides, a metal atom takes as many CH₃COO as its valence", "what_changes": "the surface", "here": "bare rutile SnO₂(110)"}], "method": {"slab": "The slab was cut from the bulk crystal, with 4 trilayers, of which the lowest 2 are held. Its back is bare and relaxed. For this record DFT relaxed all but the 72 held atoms of the slab's 144 (Sn₄₈O₉₆), in a periodic cell of 11.71 by 11.71 Å at 70° (1.29 nm²) that is 32.5 Å high.", "dft": "Plane-wave PAW DFT in our DFT code, with a cutoff of 570 eV (around which the plane waves fade out), the Γ point alone, Gaussian smearing of 0.02 eV and a dipole correction. Each gas is one molecule in a box, at the same cutoff. Structures were converged on r²SCAN+rVV10's own forces, to 0.03 eV/Å unless a doubt says otherwise, by our optimiser, in which a learned potential only chooses the next point. Each energy is then a single point with a search for lower electronic states, magnetic ones included. The values in HSE06-D3(BJ), rev-vdW-DF2, RPBE and ωB97M-V are such single points on r²SCAN+rVV10's structures, and not those methods' own minima or saddles. RPBE has no dispersion term, so can put a state that dispersion binds, as it does a large adsorbed molecule, far too high.", "search": "Each changed surface was searched with the potential PET-MAD-S 1.6, learned from r²SCAN without spin, with D3(BJ) added, in 432 to 672 relaxations from random starts, short hot dynamics, ligands placed anew, hops of anions and hops of protons. Only forms in which every ligand is whole and bonded to the reacting atom, and no other metal atom has moved by over 1.6 Å, were counted. Those counts include a deeper search, from new starts and with more moves of anions, for the surface with 3 CH₃COO on its Sn atom and 3 H on its O atoms, the surface with 4 CH₃COO on its Sn atom and 4 H on its O atoms and the surface without its Sn atom and with 4 H in its place. More starts were then made from these states' forms and their relatives' (with other ligands, or more or fewer, on this slab or a like one), and most were first relaxed and ranked with a second learned potential. Such a start led DFT to the given form of [the surface with 3 CH₃COO on its Sn atom and 3 H on its O atoms] and [the surface with 4 CH₃COO on its Sn atom and 4 H on its O atoms]. This record's counts and times leave out that ranking, and the starts that weren't kept. Molecules' shapes and spins were searched with the learned potential OrbMol-v2. DFT relaxed the lowest one or few of each, and its own lowest is given. A lower form may exist.", "crystal": "The bulk crystal is SnO₂ in the space group P4_2/mnm, relaxed in r²SCAN+rVV10, with a 4×4×6 mesh of k-points."}, "known_errors": ["This sort missed our check against whether acetylacetone etches oxide powders continuously, a little or not at all, which tests only an order. Over 9 cases, the energy of an atom's whole removal from one flat face in r²SCAN+rVV10 put 7 of 20 like pairs (35%) in the measured order, where the mark was 75% and chance gives 50%. So these energies alone don't tell which oxides an acid etches. No other acid was tested. Split afterwards, 4 of 6 pairs of one valence were right, but only 3 of the other 14. The likely reason is that these energies lack the entropy of the gas that is used up, and so favour a metal that takes more ligands.", "A search with twice the effort and another seed led DFT to a form of one of the changed surfaces over 0.1 eV lower in 11 of 46 repeated cases (by up to 1.33 eV). Those repeats were made without any deeper search. On halides, slabs with 1.5 to 2.1 times the atoms changed 12 cases' energies by 0.076 eV on average (2.1% of their mean size), and by at most 0.22. VASP, on the same structures and where it found the same total moments, changed 26 cases' energies by 0.035 eV on average (1.3% of their mean size), and by at most 0.18. A finer k-mesh changed 24 cases' energies by 0.007 eV on average (0.2% of their mean size), and by at most 0.08.", "With two or more ligands on the atom, one search alone can miss a far lower form. ", "Molecules and crystals passed our check of the changes between like cases, against measured or tabulated enthalpies, which include the vibrations that these energies lack. r²SCAN+rVV10's mean errors, with their shares of the enthalpies' mean size, were 0.17 eV (5%) for 19 sublimations of halides, 0.10 eV (9%) for 13 gaseous dimers and adducts, 0.31 eV (33%) for 9 gas reactions that each exchange two to four F for Cl (half of it from InF₃ alone) and 0.33 eV (35%) for 4 reactions that form gaseous acetylacetonates. In the first two groups its values mostly lie above the enthalpies. On r²SCAN+rVV10's structures the four shares were 4, 8, 50 and 52% in HSE06-D3(BJ); 11, 10, 39 and 46% in rev-vdW-DF2; 43, 42, 41 and 53% in RPBE; 4, 5, 35 and 24% in ωB97M-V.", "Energies are electronic ones, extrapolated to no smearing, with no zero-point, thermal or entropy terms and no spin–orbit coupling. They hold for this slab and coverage, and the slab's size wasn't varied for this case.", "These are differences between minima. No barrier was calculated, nor any decomposition of the ligands, and each gas is the one written molecule, though some would condense or form larger ones."], "doubts": ["Binding on this face changes with the number of layers. On the bare slab, split water is bound about 0.1 eV (6%) more weakly than with five or six."], "values": [{"quantity": "energy to take up the last ligand from its acid", "definition": "[the surface with 3 CH₃COO on its Sn atom and 3 H on its O atoms] + CH₃COOH → [the surface with 4 CH₃COO on its Sn atom and 4 H on its O atoms]", "eV": {"r²SCAN+rVV10": -0.22, "HSE06-D3(BJ)": -0.19, "rev-vdW-DF2": 0.08, "RPBE": 0.55, "ωB97M-V": -0.23}, "agreement": "The 4 methods with dispersion disagree on the sign, and span 0.31 eV, or 141% of r²SCAN+rVV10's value. RPBE, without dispersion, has the opposite sign to r²SCAN+rVV10."}, {"quantity": "energy for the atom to leave with its ligands", "definition": "[the surface with 4 CH₃COO on its Sn atom and 4 H on its O atoms] → [the surface without its Sn atom and with 4 H in its place] + Sn(CH₃COO)₄", "eV": {"r²SCAN+rVV10": 3.77, "HSE06-D3(BJ)": 3.85, "rev-vdW-DF2": 2.86, "RPBE": 0.26, "ωB97M-V": 4.06}, "agreement": "The 4 methods with dispersion agree on the sign, and span 1.20 eV, or 32% of r²SCAN+rVV10's value. RPBE, without dispersion, has the same sign as r²SCAN+rVV10."}, {"quantity": "energy of the whole removal from this site", "definition": "[the starting surface] + 4 CH₃COOH → [the surface without its Sn atom and with 4 H in its place] + Sn(CH₃COO)₄", "eV": {"r²SCAN+rVV10": -2.34, "HSE06-D3(BJ)": -1.72, "rev-vdW-DF2": -1.96, "RPBE": -1.3, "ωB97M-V": -2.13}, "agreement": "The 4 methods with dispersion agree on the sign, and span 0.62 eV, or 26% of r²SCAN+rVV10's value. RPBE, without dispersion, has the same sign as r²SCAN+rVV10."}, {"quantity": "energy of the whole removal from the bulk crystal", "definition": "[one Sn atom's share of the bulk crystal] + 4 CH₃COOH → Sn(CH₃COO)₄ + 2 H₂O", "eV": {"r²SCAN+rVV10": 0.17, "HSE06-D3(BJ)": 0.55, "rev-vdW-DF2": 0.07, "RPBE": -0.13, "ωB97M-V": 0.39}, "agreement": "The 4 methods with dispersion agree on the sign, and span 0.48 eV, at least twice the size of r²SCAN+rVV10's value. RPBE, without dispersion, has the opposite sign to r²SCAN+rVV10."}], "notes": ["In the search for the surface with 3 CH₃COO on its Sn atom and 3 H on its O atoms, the learned potential met a form 1.08 eV below the given one, in which a ligand was no longer bonded to the reacting atom, and which DFT didn't calculate. That form was passed over, so the state may be metastable.", "With 3 CH₃COO, 1 proton lies under the surface, and no way there was calculated. So that state's energy isn't that of binding on top.", "With 3 CH₃COO, 1 of the surface's own O has changed site. That state's energy includes this, on which the methods can differ much.", "In the search for the surface with 4 CH₃COO on its Sn atom and 4 H on its O atoms, the learned potential met a form 2.77 eV below the given one, in which a ligand was no longer bonded to the reacting atom, and which DFT didn't calculate. That form was passed over, so the state may be metastable.", "With 4 CH₃COO, the Sn atom has moved 5.0 Å from its site, and is already partly removed."], "states": {"about": "All of these are r²SCAN+rVV10's, unless a key names another method. An atom's number is its place in the cell, and a bonded neighbour is any atom within about 1.3 times the sum of the covalent radii. A slab's gap and edges are those of the whole thin slab at its k-points, surface states and underside included, so they aren't the material's own. Where a molecule has no bound empty level, its LUMO is a state of its box. The dipole is the whole cell's, and is positive where its positive end is on top. Numbers differ from state to state. Positions are those of the reacting atom, its ligands and their bonded neighbours, or of the atoms around a vacancy, with the vacuum along +z.", "each": [{"state": "the starting surface", "formula": "Sn₄₈O₉₆", "bonded_neighbours_Å": {"Sn116": "O104 1.98, O127 2.05, O128 2.05, O134 2.05, O133 2.05"}, "bonds_that_tie_it_to_the_surface_Å": {"Sn116": [1.98, 2.05, 2.05, 2.05, 2.05]}, "bader_charges_e": {"Sn116": 2.53}, "gap_eV": {"r²SCAN+rVV10": 1.44, "HSE06-D3(BJ)": 2.43}, "band_edges_from_the_vacuum_eV": {"r²SCAN+rVV10": {"highest_filled": -7.84, "lowest_empty": -6.4}, "HSE06-D3(BJ)": {"highest_filled": -8.65, "lowest_empty": -6.22}}, "dipole_e_Å": -0.02}, {"state": "the surface with 3 CH₃COO on its Sn atom and 3 H on its O atoms", "formula": "Sn₄₈C₆H₁₂O₁₀₂", "other_starts_relaxed_by_dft_lie_higher_by_eV": [0.63, 0.72, 0.83, 0.83], "bonded_neighbours_Å": {"Sn116": "O133 2.12, O134 2.13, O127 2.14, O165 2.14, O151 2.15, O128 2.18, O158 2.38", "H145": "O104 0.98", "H146": "O140 0.97", "H147": "O144 1.00"}, "bonds_that_tie_it_to_the_surface_Å": {"Sn116": [2.12, 2.13, 2.14, 2.18]}, "ligands'_bonds_to_metal_atoms_Å": ["CH₃COO: O148–Sn115 2.12, O151–Sn116 2.15", "CH₃COO: O155–Sn121 2.19, O155–Sn122 2.22, O158–Sn116 2.38", "CH₃COO: O162–Sn117 2.11, O165–Sn116 2.14"], "rise_from_its_starting_place_Å": 1.19, "bader_charges_e": {"Sn116": 2.6, "O148": -1.27, "O151": -1.24, "O155": -1.29, "O158": -1.23, "O162": -1.26, "O165": -1.23, "sum over the ligands": -1.95}, "gap_eV": {"r²SCAN+rVV10": 1.55, "HSE06-D3(BJ)": 2.54}, "dipole_e_Å": 1.05}, {"state": "the surface with 4 CH₃COO on its Sn atom and 4 H on its O atoms", "formula": "Sn₄₈C₈H₁₆O₁₀₄", "other_starts_relaxed_by_dft_lie_higher_by_eV": [0.25, 0.25, 0.72], "bonded_neighbours_Å": {"Sn116": "O141 2.11, O163 2.13, O173 2.14, O156 2.15, O140 2.17, O149 2.18, O159 2.25, C157 2.56", "H145": "O139 0.96", "H146": "O128 0.99", "H147": "O127 0.97", "H148": "O134 1.00"}, "bonds_that_tie_it_to_the_surface_Å": {"Sn116": [2.11, 2.17]}, "ligands'_bonds_to_metal_atoms_Å": ["CH₃COO: O149–Sn116 2.18, O152–Sn117 2.08", "CH₃COO: O156–Sn116 2.15, C157–Sn116 2.56, O159–Sn116 2.25", "CH₃COO: O163–Sn116 2.13, O166–Sn119 2.07", "CH₃COO: O170–Sn120 2.15, O173–Sn116 2.14"], "rise_from_its_starting_place_Å": 3.14, "bader_charges_e": {"Sn116": 2.6, "O149": -1.24, "O152": -1.27, "O156": -1.21, "O159": -1.21, "O163": -1.26, "O166": -1.3, "O170": -1.28, "O173": -1.22, "sum over the ligands": -2.62}, "gap_eV": {"r²SCAN+rVV10": 1.53, "HSE06-D3(BJ)": 2.52}, "band_edges_from_the_vacuum_eV": {"r²SCAN+rVV10": {"highest_filled": -6.09, "lowest_empty": -4.56}, "HSE06-D3(BJ)": {"highest_filled": -6.89, "lowest_empty": -4.37}}, "dipole_e_Å": 1.24}, {"state": "CH₃COOH", "formula": "C₂H₄O₂", "bonded_neighbours_Å": {"H1": "O2 0.97"}, "bader_charges_e": {"H1": 0.59, "O5": -1.23}}, {"state": "the surface without its Sn atom and with 4 H in its place", "formula": "Sn₄₇H₄O₉₆", "other_starts_relaxed_by_dft_lie_higher_by_eV": [0.1, 0.11, 0.22], "bonded_neighbours_Å": {"H144": "O143 0.96", "H145": "O104 0.98", "H146": "O126 0.97", "H147": "O139 0.97", "O104": "H145 0.98, Sn86 2.09, Sn85 2.10", "O133": "Sn116 1.96, Sn121 1.98", "O132": "Sn115 1.95, Sn120 2.00", "O126": "H146 0.97, Sn115 2.05, Sn123 2.11", "O127": "Sn116 1.94, Sn124 1.98"}, "gap_eV": {"r²SCAN+rVV10": 1.37, "HSE06-D3(BJ)": 2.39}, "dipole_e_Å": 0.41}, {"state": "Sn(CH₃COO)₄", "formula": "SnC₈H₁₂O₈", "other_starts_relaxed_by_dft_lie_higher_by_eV": [0.12], "bonded_neighbours_Å": {"Sn1": "8 O at 2.17 to 2.23, C10 2.56, C24 2.56, C3 2.56, C17 2.56"}, "bader_charges_e": {"Sn1": 2.54, "O2": -1.22, "O5": -1.23, "O9": -1.22, "O12": -1.22, "O16": -1.23, "O19": -1.22, "O23": -1.22, "O26": -1.22}, "homo_lumo_gap_eV": {"r²SCAN+rVV10": 5.53, "HSE06-D3(BJ)": 6.67}}, {"state": "H₂O", "formula": "H₂O", "bonded_neighbours_Å": {"H1": "O2 0.96"}, "bader_charges_e": {"H1": 0.57, "O2": -1.14}}]}, "run_times": ["r²SCAN+rVV10 relaxation in our DFT code, with the learned potential PET-MAD choosing the steps, 18 runs (144 to 176 atoms): 51 to 484 s each on 16 vCPUs (AMD EPYC, AMD EPYC 9755, AMD EPYC 9R45, Intel Xeon).", "r²SCAN+rVV10 single point in our DFT code, with a search for lower electronic states, 18 runs (144 to 176 atoms): 75 to 438 s each on 16 vCPUs (AMD EPYC, AMD EPYC 9755, Intel Xeon, Intel Xeon 6975P-C).", "search for low forms with the learned potential PET-MAD and D3(BJ), 11 runs (147 to 176 atoms): 1,505 to 4,978 s each on 16 vCPUs (AMD EPYC, Intel Xeon).", "search for low forms with the learned potential PET-MAD and D3(BJ) (144 atoms): 1,638 s on 32 vCPUs (Intel Xeon).", "rev-vdW-DF2 single point in our DFT code, with a search for lower electronic states, 5 runs (144 to 176 atoms): 55 to 243 s each on 16 vCPUs (AMD EPYC, AMD EPYC 9755, Intel Xeon Platinum 8488C).", "RPBE single point in our DFT code, with a search for lower electronic states, 5 runs (144 to 176 atoms): 52 to 133 s each on 16 vCPUs (AMD EPYC, AMD EPYC 9755, Intel Xeon).", "HSE06-D3(BJ) single point in our DFT code, with a search for lower electronic states, 2 runs (144 to 147 atoms): 14 to 17 s each on one H200.", "ωB97M-V single point in our DFT code, with a search for lower electronic states (144 atoms): 31 s on one H200.", "HSE06-D3(BJ) single point in our DFT code, with a search for lower electronic states, 2 runs (168 to 176 atoms): 20 to 21 s each on one H100.", "ωB97M-V single point in our DFT code, with a search for lower electronic states, 2 runs (168 to 176 atoms): 52 to 56 s each on one H100.", "search for a molecule's low forms with the learned potential OrbMol-v2, 3 runs (3 to 29 atoms): 8 to 174 s each on 8 vCPUs (AMD EPYC, Intel Xeon).", "r²SCAN+rVV10 relaxation of a molecule in our DFT code, with the learned potential OrbMol-v2 choosing the steps, 4 runs (3 to 29 atoms): 14 to 160 s each on 16 vCPUs (AMD EPYC, Intel Xeon).", "r²SCAN+rVV10 single point of a molecule in our DFT code, with a search for lower electronic states, 2 runs (3 to 8 atoms): 32 to 40 s each on 8 vCPUs (AMD EPYC).", "rev-vdW-DF2 single point of a molecule in our DFT code, with a search for lower electronic states, 2 runs (3 to 8 atoms): 18 to 25 s each on 8 vCPUs (AMD EPYC).", "RPBE single point of a molecule in our DFT code, with a search for lower electronic states, 2 runs (3 to 8 atoms): 11 to 12 s each on 8 vCPUs (AMD EPYC).", "HSE06-D3(BJ) single point of a molecule in our DFT code, with a search for lower electronic states, 2 runs (3 to 8 atoms): 20 to 28 s each on 8 vCPUs (AMD EPYC).", "ωB97M-V single point of a molecule in our DFT code, with a search for lower electronic states, 2 runs (3 to 8 atoms): 66 to 117 s each on 8 vCPUs (AMD EPYC).", "r²SCAN+rVV10 single point of a molecule in our DFT code, with a search for lower electronic states, 2 runs (29 atoms): 45 to 107 s each on 16 vCPUs (AMD EPYC, Intel Xeon).", "rev-vdW-DF2 single point of a molecule in our DFT code, with a search for lower electronic states (29 atoms): 64 s on 16 vCPUs (Intel Xeon).", "RPBE single point of a molecule in our DFT code, with a search for lower electronic states (29 atoms): 25 s on 16 vCPUs (AMD EPYC).", "HSE06-D3(BJ) single point of a molecule in our DFT code, with a search for lower electronic states (29 atoms): 159 s on 16 vCPUs (Intel Xeon).", "a run of our DFT code that needed more memory (29 atoms): 304 s on 16 vCPUs (Intel Xeon).", "ωB97M-V single point of a molecule in our DFT code, with a search for lower electronic states (29 atoms): 38 s on one H100.", "HSE06-D3(BJ) single point in our DFT code, with a search for lower electronic states (147 atoms): 492 s on 16 vCPUs (AMD EPYC).", "ωB97M-V single point in our DFT code, with a search for lower electronic states (147 atoms): 3,228 s on 16 vCPUs (AMD EPYC 9755).", "r²SCAN+rVV10 single point of the bulk crystal in our DFT code, with a search for lower electronic states (6 atoms): 5 s on 16 vCPUs (Intel Xeon).", "rev-vdW-DF2 single point of the bulk crystal in our DFT code, with a search for lower electronic states (6 atoms): 6 s on 16 vCPUs (AMD EPYC).", "RPBE single point of the bulk crystal in our DFT code, with a search for lower electronic states (6 atoms): 6 s on 16 vCPUs (AMD EPYC).", "HSE06-D3(BJ) single point of the bulk crystal in our DFT code, with a search for lower electronic states (6 atoms): 55 s on 16 vCPUs (Intel Xeon).", "ωB97M-V single point of the bulk crystal in our DFT code, with a search for lower electronic states (6 atoms): 87 s on 16 vCPUs (AMD EPYC)."]}